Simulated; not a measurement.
{"formula": "Co2FeAl", "space_group": "Fm-3m", "property": "dilute substitutional solute", "of": {"solute": "Ta"}, "method": {"name": "r²SCAN supercell, relaxed in a fixed cell and corrected for its strain", "program": "dft", "known_error": "In pure non-magnetic metals, plain r²SCAN missed 22 measured heats of solution by 0.13 eV on average and up to 0.5, 32 changes of volume by 0.6 Å³ and up to 3.8, with transition metals' the worst, and 18 bindings with a vacancy by 0.07 eV and up to 0.2, and all three heats at saturation were 0.3 to 0.7 eV too high; no compound was checked; no magnet was checked in this functional."}, "notes": ["Those differ slightly, which adds to the error of any difference between the runs, and can by itself fail a check.", "One atom of Ta took the place of one of Fe or Al or Co in a ferromagnetic supercell of 64 atoms that repeats every 9.8 Å, and the atoms were relaxed in the fixed cell. Each of three unlike sites was calculated.", "No site between the atoms was calculated. Each relaxation kept its starting symmetry, so a lower form with less would have been missed. Zero-point motion and the entropy of vibrations are left out.", "The remaining notes are on the crystal's structure and ground state.", "r²SCAN can give a metal moments that are too large, or that the real one lacks, and can choose the wrong order."], "structure": {"cell": {"a": 5.659}, "sites": [["Co", "8c", 0.25, 0.25, 0.25], ["Fe", "4a", 0, 0, 0], ["Al", "4b", 0.5, 0.5, 0.5]], "relaxed_in": "r²SCAN", "starting_structure": "a calculated one from the Materials Project"}, "values": {"replaces": "Fe", "heat_of_solution_from_its_element_eV": -0.52, "chemical_potential_of_the_replaced_atom_for_that_heat_from_its_element_eV": -0.5, "heat_of_solution_at_saturation_eV": 0.41, "change_of_volume_Å3_per_solute_atom": 7.9, "solute_moment_μB": -0.2}, "ground_state": {"method": "r²SCAN", "program": "dft", "energy_above_hull_meV_per_atom": 0, "magnetic_order": "ferromagnetic"}, "notes_on_the_results": {"notes": ["Its heat of solution on Fe is −0.52 eV, counted from bcc Ta (space group Im-3m), so dissolving it gives off heat. That is for the growth of the host that favours the solute most, with a chemical potential, counted from the element at 0 K, of −0.50 eV for Fe, in equilibrium with elemental Co and solid CoAl from the Materials Project. It would be −0.38 eV on Al and 1.70 eV on Co, in the growth that favours each. So those differences aren't site preferences. In a growth in which the host is poorest in Fe, the Ta prefers the site of Fe to that of Al by 0.19 eV. In a growth in which the host is poorest in Al, the Ta prefers the site of Fe to that of Al by 0.10 eV. In a growth in which the host is poorest in Co, the Ta prefers the site of Fe to that of Al by 0.19 eV. At saturation the heat on Fe is 0.41 eV, with chemical potentials, counted from the elements at 0 K, of −0.93 eV for Ta and −0.50 eV for Fe, in equilibrium with solid Co₂TaAl from the Materials Project. The higher that is, the less dissolves.", "Relaxing moves the nearest atoms: 8 Co by 0.03 Å outwards on average; 6 Al by 0.03 Å outwards on average. By the cell's stress and the host's bulk modulus, each atom of Ta would swell the crystal by 7.9 Å³, or 69% of a mean atom's volume. For the fixed cell's strain, 0.03 eV has been taken off its energy there. For so large a misfit, larger cells changed the heats by up to 0.2 eV in our tests. The Ta has a moment of 0.24 μB, against the host's. It changes the crystal's net moment by −3.33 μB."]}, "run_times": {"this_property": ["Choice of a supercell: 3 s on 16 vCPUs (Intel Xeon).", "r²SCAN single point, 3 runs (4 atoms, 3,456 k-points, spin-polarised): 8 to 10 s each on 4 vCPUs, summing to 27 s.", "r²SCAN single point, 8 runs (64 atoms, spin-polarised): from 24 s (3×3×3 k-mesh) to 2.6 min (6×6×6 k-mesh) on 16 vCPUs (AMD EPYC), summing to 8.7 min.", "r²SCAN relaxation in a fixed cell, 6 runs (64 atoms, 3×3×3 k-mesh, spin-polarised): from 30 s (4 steps) to 79 s (6 steps) on 16 vCPUs (AMD EPYC), summing to 4.9 min.", "r²SCAN single point (64 atoms, 3×3×3 k-mesh, spin-polarised): 1.9 min on 16 vCPUs (AMD EPYC).", "Together these used 4.2 vCPU-hours.", "Its runs, timed or not, include those on the perfect crystal, but not any shared ones behind its elements' energies and its competing phases."]}}